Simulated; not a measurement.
{"formula": "ZrVO4", "space_group": "P2/c", "property": "magnetic ground state among collinear orders", "method": {"name": "r²SCAN+U (U = 1 eV on V)", "program": "dft", "known_error": "On oxides and halides with a U in our tests, it told rightly whether a magnet has a net moment or is an antiferromagnet in 158 of 184, missed measured ordered moments by 0.3 μB on average, and gave an order to 10 of 11 that really have none."}, "notes": ["The moments are spins alone, and a site's is that within a sphere whose radius is about 0.4 of its atom's shortest bond.", "A U can give moments to a compound with one d electron that really has none, as it does the metal SrVO₃, and VO₂, whose ions really pair."], "caution": "Some of these results are doubtful; see the notes after them.", "values": {"magnetic_order": "antiferromagnetic", "kind_of_order_is_decided_in_this_method": true, "net_moment_μB_per_formula_unit": 0.0, "site_moments_μB": {"V": [0.77, -0.77]}, "list_of_orders": [{"order": "the ground state's order (spins opposed in all of the V–V pairs at 3.22 Å, all at 4.01 Å, all at 4.87 Å and none at 5.15 Å)", "energy_meV_per_magnetic_atom": -1.2}, {"order": "spins opposed in none of the V–V pairs at 3.22 Å, none at 4.01 Å, all at 4.87 Å and none at 5.15 Å", "energy_meV_per_magnetic_atom": -0.9}, {"order": "spins opposed in all of the V–V pairs at 3.22 Å, none at 4.01 Å, all at 4.87 Å and all at 5.15 Å", "energy_meV_per_magnetic_atom": -0.8}, {"order": "spins opposed in half of the V–V pairs at 3.22 Å, half at 4.01 Å, all at 4.87 Å and none at 5.15 Å", "energy_meV_per_magnetic_atom": -0.6}, {"order": "parallel spins", "energy_meV_per_magnetic_atom": 0}]}, "structure": {"cell": {"a": 4.865, "b": 5.152, "c": 5.022, "beta": 97}, "sites": [["Zr", "2e", 0, 0.2387, 0.25], ["V", "2f", 0.5, 0.6964, 0.25], ["O", "4g", 0.2376, 0.0811, 0.5959], ["O", "4g", 0.2547, 0.4345, 0.9836]], "relaxed_in": "r²SCAN+U (U = 1 eV on V)", "starting_structure": "a calculated one from the Alexandria database"}, "ground_state": {"method": "r²SCAN+U", "program": "dft", "energy_above_hull_meV_per_atom": 2}, "notes_on_the_results": {"notes": ["By their coarse meshes of k-points, the list's energies can be several meV off.", "Spins are opposed in all of the V–V pairs at 3.22 Å and in all at 4.01 Å. The spins form alternating (1 0 −2) layers, 2.3 Å apart.", "This is the lowest state found from 13 collinear starts. The list's distances and energies, per V, are from rougher runs with fewer k-points, on the structure relaxed from parallel spins. With the full k-points, and relaxed only where that promised a gain, this state lies 1.2 meV per V below parallel spins. Relaxing this order promised next to no gain, so its structure is the one to which the parallel start relaxed. The list leaves out further states, from 0.0 up.", "The electrons with a U may settle in several states, and this is the lowest that a search found in this cell."]}}